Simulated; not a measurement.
{"formula": "Pd2Si", "space_group": "P-62m", "property": "sound speeds, the Debye temperature, and rough estimates of the thermal conductivity", "method": {"name": "Christoffel's equation for sound, starting from the crystal as relaxed in AM05", "program": "VASP 6.6.1", "run_in": "AM05", "by_quantity": ["Debye temperature, longitudinal speed of sound, transverse speed of sound: AM05, from the elastic constants"], "in_general": "The elastic constants, from strained cells in the ground state's own method, give the speeds and the Debye temperature. Cahill's model gives the conductivity of a glass, and Slack's formula a rough one for the crystal, with no scattering calculated and the anharmonicity guessed from Poisson's ratio. In our test on 51 measured crystals, with r²SCAN's elastic constants, Slack's was typically off by a factor of 2.6, either way. The ground state's own program gives the stresses. Our own scripts fit the elastic constants to them, and apply the published formulas."}, "structure": {"cell": {"a": 6.433, "c": 3.467}, "sites": [["Pd", "3f", 0.3943, 0, 0], ["Pd", "3g", 0.7358, 0, 0.5], ["Si", "1a", 0, 0, 0], ["Si", "2d", "1/3", "2/3", 0.5]], "relaxed_in": "AM05", "starting_structure": "a measured one from the Crystallography Open Database"}, "values": {"longitudinal_sound_speed_of_a_polycrystal_in_km/s": 5.43, "shear_sound_speed_of_a_polycrystal_in_km/s": 2.47, "Debye_mean_of_the_sound_speeds_in_km/s": 2.72, "highest_sound_speed_in_any_direction_in_km/s": 5.85, "lowest_sound_speed_in_any_direction_in_km/s": 1.75, "acoustic_impedance_of_a_polycrystal_in_MRayl": 52.5, "Debye_temperature_from_the_elastic_constants_in_K": 337, "least_lattice_thermal_conductivity_at_300_K_by_Cahill's_model_in_W/(m_K)": 0.89, "lattice_thermal_conductivity_at_300_K_by_Slack's_formula_in_W/(m_K)": null}, "notes_on_the_results": {"notes": ["Sound, from the elastic constants by VASP's AM05: in a polycrystal 5.43 km/s lengthwise and 2.47 in shear, from a bulk modulus of 206 GPa, a shear modulus of 59.1 GPa and a density of 9.66 g/cm³. Its acoustic impedance is 52.5 MRayl.", "The three waves' speeds in km/s are 5.35, 3.40 and 2.20 along a; 4.74, 3.40 and 3.40 along c. Over all directions they range from 1.75 to 5.85.", "Debye temperature: 337 K, from a mean speed of 2.72 km/s, which is over the single crystal's directions and weights the slowest waves most.", "Cahill's model gives 0.89 W/(m K) at 300 K for the conductivity that its lattice would have as a glass, which is roughly the least that it could have.", "In AM05 it is a metal, whose electrons carry and scatter heat, so Slack's estimate is left out."]}, "run_times": {"this_calculation": ["The learned potential PET-OMat, finite-difference Hessian to precondition DFT's relaxation, 4 runs (9 atoms): 7 to 9 s each on 4 vCPUs (AMD EPYC), summing to 32 s.", "VASP, AM05 relaxation in a fixed cell for the elastic constants, 4 runs (9 atoms, 1,377 k-points): from 5.3 min (3 steps) to 24 min (4 steps) on 16 vCPUs (AMD EPYC), summing to 53 min.", "Together these used 14 vCPU-hours."]}}